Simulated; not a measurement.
{"formula": "La3TaO7", "space_group": "Cmcm", "property": "relaxed structure and formation energy", "method": {"name": "r²SCAN", "program": "dft", "known_error": "On oxides and halides in our tests, it missed measured formation enthalpies by 0.07 eV per atom and volumes by 1% on average. Its competing phases and elements may have used any of our builds. Put on one zero, their energies agreed within 0.13 meV per atom in nine of ten, but about one magnetic run in fifty ended in another state."}, "notes": ["A learned potential took the relaxation's first steps, and DFT finished it. No distortion of lower symmetry was looked for, except any that an order of spins or orbitals brings, so the crystal may be unstable against one.", "The values with spin–orbit coupling rest on a further run, with no atom moved. All the others leave it out.", "The hull is built from a list of measured and predicted phases of these elements, in the same method. Most of those were relaxed by a learned potential and then loosely by DFT, which in a few left the potential's cell as it was.", "In our tests the cohesive energies of 22 transition metals missed by 0.4 eV per atom on average, and a compound carries its elements' errors in proportion.", "A label such as La1 counts that element's sites, in the structure's order.", "A crystal with this formula and space group has been made, but this one began from another, predicted structure, and needn't have the same arrangement of atoms.", "The formation energy is relative to double hcp La, bcc Ta and O₂ molecules.", "In a wide-gap oxide of Ti, V, Nb, Ta, Mo or W, the gap in r²SCAN is typically 0 to 15% below the measured edge of absorption, by our tests."], "structure": {"cell": {"a": 7.731, "b": 11.073, "c": 7.825}, "sites": [["La", "4a", 0, 0, 0], ["La", "8g", 0.2345, 0.2661, 0.25], ["Ta", "4b", 0, 0.5, 0], ["O", "4c", 0, 0.1333, 0.25], ["O", "4c", 0, 0.4513, 0.25], ["O", "4c", 0, 0.8715, 0.25], ["O", "16h", 0.1884, 0.3789, 0.5264]], "relaxed_in": "r²SCAN", "before_relaxation": {"source": "a guess, made by putting other elements into another crystal's structure, and relaxing or resizing it with learned potentials", "space_group": "Cmcm", "cell": {"a": 7.711, "b": 11.086, "c": 7.812}, "sites": [["La", "4a", 0, 0, 0], ["La", "8g", 0.2352, 0.2652, 0.25], ["Ta", "4b", 0, 0.5, 0], ["O", "4c", 0, 0.1336, 0.25], ["O", "4c", 0, 0.4519, 0.25], ["O", "4c", 0, 0.872, 0.25], ["O", "16h", 0.189, 0.3793, 0.5258]]}}, "values": {"formation_energy_eV_per_atom": -3.641, "energy_above_hull_meV_per_atom": 6, "cohesive_energy_eV_per_atom": 7.24, "band_gap_eV": 4.16, "gap_is_direct": false, "least_direct_gap_eV": 4.31, "density_g_per_cm3": 7.04, "volume_Å3_per_atom": 15.22, "magnetic_order": "none", "formation_energy_with_spin_orbit_eV_per_atom": -3.64, "band_gap_with_spin_orbit_eV": 4.07, "least_direct_gap_with_spin_orbit_eV": 4.22, "dimensions_of_bonding": 3, "is_polar": false, "nearest_neighbours_Å": {"Ta–O": 1.99, "La–O": 2.33}, "neighbours": {"La1": "8 O (2 at 2.42, 2 at 2.45 and 4 at 2.76 Å) [distorted LaO₈ cube]", "La2": "7 O at 2.33 to 2.74 Å", "Ta": "6 O (4 at 1.99 and 2 at 2.03 Å) [TaO₆ octahedron, angles 85 to 95°]", "O1 and O3": "4 La at 2.33 to 2.45 Å", "O2": "2 Ta at 2.03 Å (149° apart) and 2 La at 2.74 Å", "O4": "1 Ta at 1.99 Å and 3 La (1 at 2.45, 1 at 2.52 and 1 at 2.76 Å)"}, "shortest_distances_of_other_pairs_Å": {"La–La": 3.63, "La–Ta": 3.72, "Ta–Ta": 3.91}, "lowest_mixture_of_other_formulas": [{"formula": "LaTaO4", "space_group": "P2_1/c", "share_of_atoms": 0.545, "formation_energy_eV_per_atom": -3.521, "structure_is_from": "the Materials Project"}, {"formula": "La2O3", "space_group": "P-3m1", "share_of_atoms": 0.455, "formation_energy_eV_per_atom": -3.683, "structure_is_from": "the Materials Project"}], "energy_above_that_mixture_meV_per_atom": -46}, "measured": ["Measured: band gap 4.6 eV (orthorhombic weberite)."], "notes_on_the_results": {"notes": ["Through its 8 O, La1 shares edges with 10 La and 2 Ta. Through its 7 O, La2 shares edges with 7 La and 2 Ta, and corners with 1 La and 2 Ta. Through its 6 O, Ta shares edges with 6 La, and corners with 4 La and 2 Ta (Ta–O–Ta 149°).", "The crystal lies 6 meV per atom above another structure of this formula, one from the Materials Project in space group Cmcm too but with its atoms arranged differently. That structure has a formation energy of −3.646 eV per atom and 15.0 Å³ per atom, and is listed with 22 atoms in its primitive cell. On its own mesh of k-points, that structure's gap is 4.0 eV in r²SCAN.", "The relaxed crystal is itself among the listed phases, one built by analogy with a form of Sm₃TaO₇.", "No moments survive from a start with parallel spins.", "The band gap is indirect, from a point near k = (0, 0.78, 0) to the zone-boundary point k = (0.5, 0.5, 0). The least direct gap lies at a point near k = (0, 0.44, 0). Here k is in the reciprocal axes of the conventional cell."]}, "run_times": {"relaxation_and_ground_state": ["The learned potential PET-MAD, first guess at the structure, which DFT may not use (22 atoms): 13 s on 4 vCPUs (AMD EPYC).", "r²SCAN single point, 3 runs (22 atoms): from 10 s (16 k-points) to 30 s (128 k-points) on 4 vCPUs (AMD EPYC), summing to 58 s.", "r²SCAN relaxation (22 atoms, 36 k-points, 5 steps): 10 s on 16 vCPUs (AMD EPYC).", "r²SCAN single point with band energies, 2 runs (22 atoms, 36 k-points): 8 s (bands at 36 k-points) and 11 s (bands at 55 k-points) on 16 vCPUs (AMD EPYC).", "r²SCAN single point with band energies (22 atoms, 36 k-points, bands at 10 k-points): 16 s on 4 vCPUs (AMD EPYC).", "r²SCAN+SOC single point with band energies (22 atoms, 16 k-points, bands at 14 k-points): 22 s on 16 vCPUs (AMD EPYC).", "Together these used 19 vCPU-minutes."]}}